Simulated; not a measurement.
{"material": "amorphous SiO₂/largely crystalline HfO₂ with an oxide layer of 75% Gd and 25% Li", "family": "dipole layers between amorphous silica and largely crystalline hafnia", "design": {"dopant": "Gd", "codopant": "Li", "share": 25}, "added_cations_1e14_per_cm2": {"Gd": 5.44, "Li": 1.81}, "method": "Learned potentials made this structure. NEP89 quenched the two films, and PET-MAD relaxed them, and then, with every mass set to 25 u, melted the middle of the stack at 5000 K, held it at 3200 K for 4.5 ps, cooled it to 1400 K in 9 ps and then to 100 K, and relaxed it. r²SCAN in VASP at 420 eV (PAW, Γ point, dipole correction) then relaxed it for up to 12 steps, towards 0.12 eV/Å. Atoms tagged 0 stayed where the potentials put them, and those tagged 2 moved as one body. A threshold shift is the vacuum step of a blank, which is the same stack with a layer of HfO₂, less this stack's. The learned potential is poor for open 4f shells, so it melted Y in place of Gd, and only the DFT relaxation tells the two apart. There Gd is trivalent, with its 4f electrons held in the core, so their levels are left out of the gap. Our DFT code has no PAW file of Eu, Gd or Yb with 4f in the core, so VASP calculated these cells. The undoped ones are our DFT code's.", "check_against_measurements": "This method missed its check: for six elements, differences between mean shifts were 0.32 V off, where 0.25 was allowed and predicting no change gives 0.44. That supports a large change's direction, and not its size. The other quantities are unchecked. Measured with Gd alone, in other stacks: about −0.35 V from a cap of unknown dose, though +0.11 V without the gate's silicon overlayer (Caraveo-Frescas et al., Applied Physics Letters, 2012). No measured shift was compared for Li.", "limits": "There is no silicon channel, gate metal or fixed charge, and the layer was put at the interface by hand. The potentials have no explicit long-range electrostatics. PET-MAD's energies favour large dipoles more than r²SCAN's do, so it probably exaggerates differences between layers. The slab's free faces can set its gap. The melt's height is fixed by an assumed volume for each oxide, which the added thickness mostly repeats.", "note": "This is one small glass. Its step scatters from glass to glass by 0.6 to 1.2 V, depending on the layer, so only the mean of many is a prediction. A state's shares are of its weight inside VASP's PAW spheres, and another division would give other shares.", "zero_of_the_shifts": "The blank only adds HfO₂ to HfO₂, which should shift nothing, yet its vacuum step lies 0.26 ± 0.05 V from that of the stack with no layer, for an unknown cause. So the zero of these shifts is unsure by about that much, and those from the blank were mostly more negative than the measured ones.", "threshold_shift_of_all_cells_V": {"mean": -0.629, "standard_error": 0.085, "cells": 126, "mean_from_the_stack_with_no_layer": -0.366}, "r2SCAN": {"vacuum_step_hafnia_less_silica_eV": -1.669, "slab_gap_eV": 4.337, "highest_filled_state_shares": {"O": 0.93, "Si": 0.0, "Hf": 0.05, "Gd": 0.02, "Li": 0.0}, "lowest_empty_state_shares": {"O": 0.14, "Si": 0.0, "Hf": 0.84, "Gd": 0.02, "Li": 0.0}, "threshold_shift_V": 0.671, "largest_force_left_eV_per_angstrom": 0.155, "dopants": {"Gd": {"effective_coordination_number": 5.04, "oxygen_bond_angstrom": 2.277, "share_of_its_oxygens_on_Si": 0.46, "share_of_its_oxygens_on_Hf": 0.71}, "Li": {"effective_coordination_number": 3.19, "oxygen_bond_angstrom": 2.039, "share_of_its_oxygens_on_Si": 0.83, "share_of_its_oxygens_on_Hf": 0.17}}, "Si_O_Si_bridges": 41, "oxygens_on_one_Si": 14, "O_O_bonds": 0}, "structure_from_the_learned_potentials": {"cell_angstrom": [10.5, 10.5, 29.0], "elements": "O O Si Si Si Si O Si O O O Si O O O O O O O O Si Si Si Si O O O O O O O Si O O O O O O Si O Si O O O Si Si Si Si O O Si Si Si O O O Si O O O O O O Si Si Si O O O O O O Hf O O O Hf O Hf O O Hf Hf O Hf O O O O Hf O Hf Hf O O O O O O O O O O O O O O O O Hf O O Hf Hf O Hf O O O O Hf Hf Hf O Hf Hf Hf Hf O O O O O O Hf O O O O Hf Hf O O Hf O Gd Li Gd O Gd Gd Gd O O O O Li Gd O O O O", "tags": "010000111110011101010010010000100010011011011011111011111011000100110000112111222221222122211122112221212111111212222112121212211211222112112121111111111111111111", "positions_angstrom": [[1.488, 1.186, 7.074], [3.764, 1.355, 10.241], [5.208, 3.607, 6.418], [2.001, 6.512, 8.639], [0.108, 1.765, 7.768], [2.524, 10.424, 6.848], [8.698, 3.202, 11.643], [5.178, 9.627, 14.315], [2.757, 3.516, 11.455], [5.081, 9.273, 12.768], [8.213, 10.129, 15.366], [10.142, 4.735, 8.068], [2.964, 9.984, 8.366], [0.218, 7.156, 12.232], [4.4, 9.352, 10.193], [7.662, 4.764, 17.517], [0.076, 7.246, 5.274], [8.552, 8.11, 10.533], [6.92, 10.474, 6.286], [6.052, 7.466, 11.037], [5.449, 0.636, 6.62], [6.545, 5.991, 6.559], [4.113, 4.484, 11.657], [3.738, 6.014, 6.283], [5.057, 3.62, 8.034], [6.794, 3.876, 9.95], [7.717, 6.801, 5.803], [5.443, 2.107, 5.941], [2.614, 6.814, 5.45], [1.752, 9.341, 5.916], [2.015, 7.107, 10.147], [5.653, 4.68, 9.097], [9.348, 0.839, 7.259], [1.266, 7.563, 7.642], [6.729, 10.014, 10.875], [9.539, 5.99, 7.247], [3.376, 6.123, 7.868], [2.28, 8.644, 12.385], [8.227, 4.306, 10.59], [9.103, 8.836, 6.389], [5.521, 8.977, 11.254], [0.419, 1.455, 9.355], [10.342, 3.314, 7.288], [9.035, 0.29, 10.553], [7.348, 1.012, 15.08], [9.23, 7.217, 6.203], [3.628, 2.134, 11.652], [7.607, 7.222, 11.503], [4.572, 5.107, 10.224], [9.214, 4.465, 9.343], [0.156, 0.389, 10.584], [4.172, 0.146, 9.245], [1.297, 8.044, 11.29], [8.012, 5.688, 11.417], [0.668, 9.339, 10.453], [9.077, 6.304, 14.43], [0.026, 6.969, 13.866], [7.96, 9.428, 8.483], [0.61, 0.964, 12.036], [5.83, 0.597, 14.55], [6.523, 4.466, 5.992], [3.907, 4.44, 5.855], [3.986, 0.092, 6.1], [8.086, 9.591, 10.079], [1.427, 7.761, 6.026], [8.323, 10.082, 7.057], [7.121, 1.99, 16.341], [5.027, 3.036, 11.998], [5.176, 6.732, 6.092], [1.083, 5.178, 8.679], [6.45, 5.825, 8.21], [5.37, 0.556, 8.239], [7.668, 1.125, 19.544], [4.965, 3.806, 15.351], [7.635, 4.272, 21.904], [1.089, 6.03, 14.613], [3.925, 8.575, 16.729], [6.543, 2.81, 19.083], [7.636, 8.053, 23.283], [0.641, 6.807, 21.701], [4.136, 4.278, 21.913], [5.886, 5.389, 22.187], [4.134, 8.056, 23.288], [9.366, 5.681, 19.945], [5.886, 0.145, 22.195], [0.636, 4.277, 21.913], [9.385, 1.508, 23.675], [5.829, 0.379, 20.081], [2.385, 1.512, 23.683], [4.135, 2.808, 23.307], [5.886, 1.51, 23.673], [0.673, 6.664, 19.515], [7.753, 4.393, 19.459], [0.578, 0.693, 17.869], [2.386, 9.205, 23.72], [2.386, 3.957, 23.726], [3.718, 10.107, 18.223], [4.254, 4.942, 18.13], [9.382, 3.953, 23.725], [0.638, 9.531, 21.903], [4.128, 1.559, 21.72], [5.326, 7.798, 18.322], [2.384, 6.762, 23.666], [2.386, 2.677, 19.529], [7.634, 1.555, 21.718], [7.946, 1.703, 13.757], [2.279, 3.543, 16.239], [10.478, 8.406, 18.785], [7.866, 10.096, 18.24], [5.793, 3.394, 17.05], [3.708, 9.684, 14.987], [4.124, 6.807, 21.702], [7.99, 8.111, 14.853], [0.638, 8.055, 23.288], [5.888, 9.2, 23.715], [2.386, 0.15, 22.2], [7.636, 9.527, 21.896], [2.585, 7.768, 19.321], [10.236, 8.482, 14.536], [4.134, 9.532, 21.903], [1.791, 9.485, 18.729], [0.636, 2.808, 23.307], [4.043, 1.229, 19.406], [9.387, 6.758, 23.655], [0.387, 1.879, 19.622], [9.386, 5.388, 22.187], [2.385, 5.395, 22.192], [4.302, 6.455, 19.446], [6.068, 5.561, 20.058], [5.889, 3.954, 23.726], [9.023, 2.803, 19.715], [2.212, 0.34, 20.135], [5.884, 6.76, 23.653], [0.637, 1.56, 21.72], [7.636, 2.806, 23.303], [2.366, 5.411, 20.013], [9.515, 0.377, 20.143], [9.384, 9.198, 23.713], [0.914, 5.728, 17.783], [0.759, 2.301, 16.342], [9.387, 0.144, 22.196], [3.635, 6.806, 16.184], [7.634, 6.801, 21.699], [2.362, 4.186, 18.236], [7.646, 7.92, 12.954], [1.927, 10.267, 13.641], [4.789, 2.32, 14.128], [3.225, 5.227, 14.893], [5.947, 8.535, 15.269], [10.118, 9.521, 16.588], [7.529, 8.119, 18.652], [9.858, 2.388, 13.269], [3.342, 1.307, 12.984], [10.02, 3.415, 15.288], [3.988, 5.459, 12.876], [8.575, 7.609, 16.778], [7.024, 2.216, 12.023], [9.663, 5.318, 16.381], [0.367, 3.269, 18.061], [0.497, 0.828, 14.996], [4.333, 2.251, 17.758], [1.852, 8.977, 16.773]]}, "structure_after_r2SCAN": {"cell_angstrom": [10.5, 10.5, 29.0], "elements": "O O Si Si Si Si O Si O O O Si O O O O O O O O Si Si Si Si O O O O O O O Si O O O O O O Si O Si O O O Si Si Si Si O O Si Si Si O O O Si O O O O O O Si Si Si O O O O O O Hf O O O Hf O Hf O O Hf Hf O Hf O O O O Hf O Hf Hf O O O O O O O O O O O O O O O O Hf O O Hf Hf O Hf O O O O Hf Hf Hf O Hf Hf Hf Hf O O O O O O Hf O O O O Hf Hf O O Hf O Gd Li Gd O Gd Gd Gd O O O O Li Gd O O O O", "tags": "010000111110011101010010010000100010011011011011111011111011000100110000112111222221222122211122112221212111111212222112121212211211222112112121111111111111111111", "positions_angstrom": [[1.488, 1.186, 7.074], [3.773, 1.329, 10.282], [5.208, 3.607, 6.418], [2.001, 6.512, 8.639], [0.108, 1.765, 7.768], [2.524, 10.424, 6.848], [8.776, 3.207, 11.571], [5.432, 9.83, 14.172], [2.744, 3.523, 11.468], [5.168, 9.324, 12.698], [8.415, 10.264, 15.207], [10.142, 4.735, 8.068], [2.964, 9.984, 8.366], [0.329, 7.217, 12.139], [4.457, 9.328, 10.142], [7.966, 4.888, 17.274], [0.076, 7.246, 5.274], [8.616, 8.086, 10.51], [6.92, 10.474, 6.286], [6.116, 7.451, 11.03], [5.449, 0.636, 6.62], [6.545, 5.991, 6.559], [4.101, 4.509, 11.6], [3.738, 6.014, 6.283], [5.057, 3.62, 8.034], [6.785, 3.922, 9.992], [7.717, 6.801, 5.803], [5.443, 2.107, 5.941], [2.614, 6.814, 5.45], [1.752, 9.341, 5.916], [2.114, 7.107, 10.127], [5.653, 4.68, 9.097], [9.348, 0.839, 7.259], [1.266, 7.563, 7.642], [6.799, 10.001, 10.842], [9.539, 5.99, 7.247], [3.376, 6.123, 7.868], [2.403, 8.661, 12.361], [8.243, 4.328, 10.579], [9.103, 8.836, 6.389], [5.588, 8.969, 11.192], [0.438, 1.482, 9.349], [10.342, 3.314, 7.288], [9.142, 0.229, 10.574], [7.587, 1.17, 15.004], [9.23, 7.217, 6.203], [3.64, 2.144, 11.676], [7.673, 7.227, 11.507], [4.521, 5.108, 10.158], [9.188, 4.496, 9.314], [0.257, 0.386, 10.564], [4.172, 0.146, 9.245], [1.435, 8.094, 11.234], [8.077, 5.691, 11.449], [0.811, 9.361, 10.375], [9.3, 6.467, 14.357], [0.217, 7.132, 13.77], [7.96, 9.428, 8.483], [0.769, 0.958, 11.989], [6.131, 0.792, 14.284], [6.523, 4.466, 5.992], [3.907, 4.44, 5.855], [3.986, 0.092, 6.1], [8.16, 9.575, 10.068], [1.427, 7.761, 6.026], [8.323, 10.082, 7.057], [7.305, 2.023, 16.354], [5.024, 3.092, 11.98], [5.176, 6.732, 6.092], [1.083, 5.178, 8.679], [6.45, 5.825, 8.21], [5.37, 0.556, 8.239], [8.096, 1.357, 19.22], [5.375, 4.027, 15.175], [8.108, 4.496, 21.587], [1.308, 6.256, 14.564], [4.391, 8.808, 16.595], [6.877, 3.046, 18.937], [8.109, 8.277, 22.966], [1.113, 7.031, 21.385], [4.608, 4.502, 21.597], [6.359, 5.613, 21.871], [4.607, 8.28, 22.972], [9.823, 5.876, 19.596], [6.359, 0.369, 21.879], [1.108, 4.501, 21.597], [9.858, 1.731, 23.359], [6.293, 0.565, 19.78], [2.857, 1.736, 23.366], [4.608, 3.032, 22.99], [6.359, 1.733, 23.357], [1.19, 6.837, 19.185], [8.151, 4.59, 19.21], [0.987, 0.941, 17.69], [2.859, 9.428, 23.403], [2.858, 4.181, 23.41], [4.136, 10.415, 17.94], [4.75, 5.204, 17.837], [9.855, 4.177, 23.408], [1.111, 9.755, 21.587], [4.601, 1.783, 21.404], [5.786, 8.065, 18.14], [2.857, 6.986, 23.35], [2.795, 2.892, 19.423], [8.107, 1.779, 21.401], [8.238, 2.009, 13.815], [2.706, 3.63, 15.978], [10.936, 8.594, 18.581], [8.387, 10.253, 18.028], [6.161, 3.686, 16.877], [4.025, 9.954, 14.928], [4.596, 7.031, 21.386], [8.222, 8.247, 14.794], [1.11, 8.278, 22.971], [6.36, 9.424, 23.398], [2.858, 0.374, 21.884], [8.108, 9.751, 21.58], [3.073, 8.0, 18.912], [10.438, 8.666, 14.394], [4.607, 9.756, 21.587], [2.187, 9.725, 18.417], [1.108, 3.032, 22.991], [4.472, 1.455, 19.185], [9.86, 6.981, 23.338], [0.813, 2.126, 19.374], [9.858, 5.612, 21.87], [2.858, 5.618, 21.875], [4.735, 6.69, 19.164], [6.527, 5.835, 19.774], [6.362, 4.178, 23.409], [9.425, 3.011, 19.336], [2.692, 0.528, 19.858], [6.357, 6.984, 23.337], [1.11, 1.783, 21.404], [8.108, 3.03, 22.987], [2.88, 5.627, 19.726], [9.943, 0.633, 19.87], [9.857, 9.422, 23.396], [1.492, 5.904, 17.506], [1.126, 2.495, 16.146], [9.86, 0.368, 21.88], [3.986, 7.077, 16.058], [8.107, 7.025, 21.383], [2.935, 4.249, 18.008], [7.727, 7.952, 12.945], [2.076, 10.202, 13.778], [4.881, 2.456, 14.105], [3.493, 5.46, 14.814], [6.194, 8.775, 15.191], [10.295, 9.78, 16.514], [7.976, 8.258, 18.664], [10.154, 2.545, 13.124], [3.393, 1.371, 13.045], [10.41, 3.636, 15.137], [4.036, 5.572, 12.744], [8.86, 7.767, 16.696], [7.139, 2.382, 12.203], [10.092, 5.515, 16.263], [0.88, 3.51, 17.85], [0.621, 0.992, 14.927], [4.567, 2.674, 17.64], [2.176, 9.304, 16.49]]}, "run_times": ["melt and quench of 2 cells with the learned potential PET-MAD, 64 runs (162 atoms): 2,185 to 7,418 s each on 4 vCPUs (AMD EPYC, Intel Xeon).", "r²SCAN relaxation in VASP, 126 runs (162 atoms): 1,263 to 5,955 s each on 16 vCPUs (AMD EPYC, Intel Xeon).", "HSE06 single point in VASP, 4 runs (162 atoms): 1,555 to 2,656 s each on 16 vCPUs (AMD EPYC)."]}